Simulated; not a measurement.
{"formula": "Sm2Ir3Ge5", "space_group": "Ibam", "property": "optical response and colour of a metal", "method": {"name": "r²SCAN", "program": "our DFT code", "known_error": "In our tests on 21 metals, its reflectance near 633 nm missed the measured one by 4 percentage points in the median, but by 19 to 28 in copper, TiN and AuAl₂, and in an earlier test by 38 in VN."}, "notes": ["The spectrum is that of independent particles, without local fields or spin–orbit coupling. The free electrons' damping isn't calculated, but taken as 0.1 eV. The transitions between bands are smeared by 0.1 eV, and their lifetimes, which would smooth peaks and dips, are left out.", "A reflectance is a flat surface's at normal incidence, and the colour is that of its mirror reflection in daylight. They and ε are means over polarisations. The film is free-standing and has that mean ε, and the sunlight is AM1.5G. The sphere is far smaller than the wavelength, and a value for a range is a mean over photon energy.", "The 4f electrons of Sm are held in the core, so every transition from or to them is missing.", "The lowest plasmon is taken as the first energy at which ε₁ rises through zero with an ε₂ under 2, or under 5 if that zero is sharp. The strongest peak of energy loss can lie far higher. Over 8 eV ε₁ often grazes zero, so the plasmon can be many eV wide, and another zero could have counted. Its energy hasn't been tested against measurement.", "The remaining notes are on the crystal's structure and ground state.", "Sm is calculated as trivalent, with its 4f electrons held in the core, so their moment and levels are left out. Its PAW file is pslibrary's, regenerated with an added f projector that was set by agreement with VASP.", "The ground state's values with spin–orbit coupling are our DFT code's without it, plus the changes that VASP finds in r²SCAN, since our DFT code can't add it with our PAW files that hold 4f electrons in the core."], "values": {"unscreened_plasma_energy_of_free_electrons_eV": 2.55, "least_unscreened_plasma_energy_over_polarisations_eV": 2.48, "polarisation_of_plasmon_and_onset": "none, as they are those of the mean ε", "lowest_plasmon_eV": 17.51, "interband_onset_eV": null, "reflectance_percent": {"450 nm": 43, "550 nm": 42, "633 nm": 43, "650 nm": 43}, "permittivity_at_633_nm": {"ε1": 6.4, "ε2": 14}, "interband_ε2": {"0.5 eV": 61, "0.75 eV": 31, "1 eV": 21, "1.25 eV": 20, "1.5 eV": 19, "2 eV": 14, "3 eV": 14, "5 eV": 11}, "colour_CIELAB": {"L*": 71, "a*": 1, "b*": 0, "C*": 1}, "sunlight_absorbed_by_an_opaque_piece_percent": 51, "daylight_through_a_10_nm_film_percent": 31, "width_of_hyperbolic_range_eV": 0.0, "absorption_of_a_small_sphere_in_water_um2_per_um3": {"400 to 700 nm": 12, "700 to 1350 nm": 6.5}, "mean_interband_ε2_from_800_to_2500_nm": 27}, "structure": {"cell": {"a": 10.188, "b": 11.82, "c": 6.054}, "sites": [["Sm", "8j", 0.2275, 0.3672, 0], ["Ir", "4a", 0, 0, 0.25], ["Ir", "8j", 0.1107, 0.6414, 0], ["Ge", "4b", 0.5, 0, 0.25], ["Ge", "8g", 0, 0.2249, 0.25], ["Ge", "8j", 0.16, 0.0997, 0]], "relaxed_in": "r²SCAN", "starting_structure": "a calculated one from the Materials Project"}, "ground_state": {"method": "r²SCAN", "program": "our DFT code", "energy_above_hull_meV_per_atom": 0, "magnetic_order_without_4f_moments": "none"}, "notes_on_the_results": {"notes": ["The free electrons' plasma energy is 2.55 eV (2.5 along a, 2.5 along b and 2.6 along c). The mean ε₁ first rises through zero at 0.99 eV, but with an ε₂ of 22 that is too damped to count as a plasmon. The lowest zero that is sharp, or has little loss, is the plasmon at 17.51 eV.", "The mean ε₂ of the transitions between bands is already over 1 at 0.3 eV, the lowest energy that is looked at, so no onset is given. A clear window, in which it stays under 1 just above the plasmon, is looked for only where the plasmon lies under 5 eV.", "The absorption of a small sphere of it in water has no strong, clear peak between 0.5 and 5 eV, but rises to 44 μm² per μm³ by 5 eV. The sphere's plasmon needs ε₁ near −3.5 and a small ε₂.", "From 4.79 eV to 5.45 eV, ε₁ is negative for one polarisation and positive for another, and that is the widest of several such stretches. But to count as hyperbolic it has to be larger in size than ε₂ in both, and no such range is 0.05 eV wide. Within that stretch it comes nearest at 5.00 eV, where ε is −0.52 + 11i along a, −0.11 + 12i along b and 0.81 + 11i along c."]}, "run_times": {"this_property": ["Our DFT code, r²SCAN single point with independent-particle optics (20 atoms, 192 k-points, 302 bands, k·p interpolation between the k-points): 1.9 min on 16 vCPUs (AMD EPYC)."]}}